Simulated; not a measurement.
{"property": "the formation energy and dipole of a step, from a vicinal face", "crystal": "TiN, in the rock salt structure", "terrace": "Ti-ended (111)", "step": "the open step along [11-2]", "vicinal_face": "(375)", "PBEsol_sizes_ang": {"terraces' width": 7.44, "step's period": 5.16, "step's height": 2.43}, "series": ["The open step along [11-2] on Ti-ended TiN(111), by the terraces' width", "The open step along [11-2] between metal-ended (111) terraces, on the (375) faces of rock salt crystals, by the crystal"], "method": "Plane-wave PAW DFT in VASP 6.6.1, in r²SCAN+rVV10, PBEsol, RPBE and LDA, with the datasets N and Ti_pv (made for PBE), a cutoff of 500 eV and 0.3 eV of first-order Methfessel–Paxton smearing, from which the energies are extrapolated to none. In rVV10, b is 11.95. PBEsol relaxed the atoms, keeping their symmetry, until no force passed 0.003 eV/Å, with rough real-space projectors and 20 k-points in the whole zone. Each method's energy is a single point on that structure, stretched to the method's own bulk lattice, on 94 k-points in PBEsol and as dense a mesh in the others. Each slab's energy includes a small correction for the truncation of its Ewald sum. The runs have no spin. There is no spin–orbit, zero-point or thermal term. No reconstruction was tried, though some real faces and edges have one.", "definitions": "A vicinal face is a regular staircase of terraces and steps, each one layer high. The step's energy is the face's energy less that of its terraces, for each period or length of step, so it includes the steps' interaction at this spacing. The terraces' part is read from a straight line through the energies of relaxed flat slabs of 3 to 11 layers, whose single points have 1369 k-points, at as many Ti atoms for the area projected on the terrace. That fit, and the mean that gives the terrace's work function, weight the thicker slabs more. The edge can end at different rows of atoms, and 2 such endings are given, from the lowest in PBEsol up. Each is the one that lacks fewest neighbours for its composition, of those in which each of the layer's planes ends in a whole row. Compositions that are off by 1.5 atoms or more in each period weren't tried, nor edges with a singly bonded atom. No edge with partly filled rows or swapped atoms was tried. An edge with more or less N has an energy that depends on the chemical potentials. It's given midway between the limits that the pure elements set at 0 K (with N as N₂ gas), and at each limit, though other compounds may narrow that range. This terrace's planes have each element in turn, and a layer is one of each. Its surface energy is given at the midway potentials too, where its other ending may be the lower. The dipole is the fall in the work function from the flat terrace's, times the face's area for each period of step and the vacuum's permittivity, and is positive with its positive end outward. Each slab was cut from the bulk crystal with a centre of inversion, so that its two faces are alike, and no atom is held. Lengths are in Å, and atoms are listed from the outermost in. Neighbours are those within 2.53 Å as cut. An atom's move and the mean change in its distances to them are from the slab as cut. Its d centre is the mean energy of its filled d states, relative to the Fermi level.", "known_errors": "This method missed our check against 13 measured step energies, some of which are free energies at high temperature. r²SCAN+rVV10's median error was 17% (PBEsol 11%, LDA 14%, RPBE 41%), within our mark of 20%, but only 61% of clearly different pairs came in the right order, where we asked for 80%. Its eight values on Cu, Ag, Pt and Pb were all within 20%, and two on TiN(100) within 31%. On Nb(110) it was five times the measured value, whose surface probably held oxygen. Its dipoles were 28% under the measured one on Cu(111), and 76% under on Pt(111). In PBEsol tests, steps' energies on Cu(111), Cu(100), Ru(0001), Mo(110) and Ir(111) stayed within ±1.5% in slabs 16 to 24 Å thick. Al's were up to 17% higher at 18 Å than at 24 Å with a denser k-mesh and wider smearing, and their dipoles were up to 3.5 times as large, or of the other sign. From 24 to 36 Å, four of Al's then stayed within ±3%, though their dipoles still moved by 10 to 28%. One on Ir(110) varied by ±9% from 18 to 30 Å, one on Pb(100) by ±10% from 18 to 24 Å, and one on Pb(111) by ±13% from 18 to 36 Å. On wide terraces of Cu and Ag, a k-mesh 1.7 times as dense each way moved them by 1 to 3%. Relaxing in each method moved those on Cu, Ru, Mo and TiN(100) by at most 0.5%. None of 13 steps found a lower structure when shaken in a cell twice as long.", "endings": [{"ending": "the first, in which the atom with fewest neighbours is Ti, with 3, and each period has 1 more N atom than the crystal and its terraces would have", "step_energy_meV_per_period": {"r²SCAN+rVV10": -1072, "PBEsol": -917, "RPBE": -968, "LDA": -964}, "step_energy_meV_per_ang": {"r²SCAN+rVV10": -206.7, "PBEsol": -177.9, "RPBE": -184.6, "LDA": -188.3}, "step_energy_at_the_Ti-rich_limit_meV_per_period": {"r²SCAN+rVV10": 973, "PBEsol": 1026, "RPBE": 567, "LDA": 1214}, "step_energy_at_the_N-rich_limit_meV_per_period": {"r²SCAN+rVV10": -3118, "PBEsol": -2861, "RPBE": -2502, "LDA": -3143}, "changes_in_PBEsol's_energy_per_period_in_numerical_checks": {"a slab about 13 Å thick in place of 18": "-4 meV (0%)", "a k-mesh about 1.25 times as coarse each way": "+1 meV (0%)", "the two flat slabs of the nearest thicknesses in place of the line through all": "+13 meV (1%)"}, "trial_with_spin": "In r²SCAN+rVV10, on the relaxation's k-mesh and begun with 1 μB on each transition-metal atom, the thinner slab kept up to 0.44 μB on an atom, and changed in energy by -36 meV for each period of step, with its terrace and all that lies beneath.", "vicinal_face's_surface_energy_J_per_m2": {"r²SCAN+rVV10": 3.684, "PBEsol": 3.325, "RPBE": 2.617, "LDA": 3.646}, "vicinal_face's_work_function_eV": {"r²SCAN+rVV10": 4.0, "PBEsol": 3.89, "RPBE": 3.71, "LDA": 4.07}, "step_dipole_debye_per_period": {"LDA": 0.805}, "change_in_PBEsol's_dipole_on_the_thinner_slab": "+0.001 debye (0%)", "in_PBEsol": {"missing_neighbours_per_period_beyond_the_terraces'": 0.0, "fall_in_the_step's_energy_by_relaxation_meV_per_period": 582, "slab": {"face": "(375)", "atoms": {"Ti": 39, "N": 36}, "thickness_in_the_terrace's_layers": 6.8, "cell_ang": [[5.157, 0.0, 0.0], [0.86, 7.831, 0.0], [0.0, 0.0, 29.6]], "upper_face's_atoms_that_lack_neighbours": ["Ti at 5.12 3.52 23.38; 3 neighbours; moved by -0.03 +0.13 -0.20; bonds -7.0%; d centre -2.96 eV", "Ti at 2.53 2.02 22.97; 3 neighbours; moved by -0.05 +0.04 -0.15; bonds -5.1%; d centre -2.64 eV", "N at 4.37 5.20 22.86; 4 neighbours; moved by +0.07 +0.01 -0.03; bonds -3.9%", "Ti at 5.16 0.61 22.56; 3 neighbours; moved by +0.00 +0.04 -0.10; bonds -4.1%; d centre -2.56 eV", "N at 1.69 3.76 22.48; 5 neighbours; moved by -0.03 -0.01 +0.06; bonds -2.0%", "Ti at 3.52 6.87 22.13; 4 neighbours; moved by +0.08 -0.11 -0.06; bonds -2.3%; d centre -2.93 eV", "Ti at 0.84 5.50 21.66; 5 neighbours; moved by -0.02 -0.07 -0.07; bonds -1.3%; d centre -3.28 eV"]}}}, {"ending": "the second, in which the atom with fewest neighbours is Ti, with 2, and each period has no excess of either element", "step_energy_meV_per_period": {"r²SCAN+rVV10": 705, "PBEsol": 684, "RPBE": 464, "LDA": 772}, "step_energy_meV_per_ang": {"r²SCAN+rVV10": 136.0, "PBEsol": 132.6, "RPBE": 88.5, "LDA": 150.8}, "changes_in_PBEsol's_energy_per_period_in_numerical_checks": {"a slab about 13 Å thick in place of 18": "-10 meV (2%)", "a k-mesh about 1.25 times as coarse each way": "+0 meV (0%)", "the two flat slabs of the nearest thicknesses in place of the line through all": "+27 meV (4%)"}, "trial_with_spin": "In r²SCAN+rVV10, on the relaxation's k-mesh and begun with 1 μB on each transition-metal atom, the thinner slab kept up to 0.65 μB on an atom, and changed in energy by -149 meV for each period of step, with its terrace and all that lies beneath.", "vicinal_face's_surface_energy_J_per_m2": {"r²SCAN+rVV10": 4.382, "PBEsol": 3.96, "RPBE": 3.166, "LDA": 4.345}, "vicinal_face's_work_function_eV": {"r²SCAN+rVV10": 3.86, "PBEsol": 3.76, "RPBE": 3.58, "LDA": 3.93}, "step_dipole_debye_per_period": {"LDA": 0.957}, "change_in_PBEsol's_dipole_on_the_thinner_slab": "+0.004 debye (0%)", "in_PBEsol": {"missing_neighbours_per_period_beyond_the_terraces'": 2.0, "fall_in_the_step's_energy_by_relaxation_meV_per_period": 364, "slab": {"face": "(375)", "atoms": {"Ti": 40, "N": 35}, "thickness_in_the_terrace's_layers": 7.0, "cell_ang": [[5.157, 0.0, 0.0], [0.86, 7.831, 0.0], [0.0, 0.0, 30.0]], "upper_face's_atoms_that_lack_neighbours": ["Ti at 1.36 4.13 23.83; 2 neighbours; moved by +0.07 +0.02 -0.19; bonds -7.2%; d centre -2.15 eV", "Ti at 3.82 2.74 23.41; 3 neighbours; moved by -0.05 +0.05 -0.14; bonds -4.3%; d centre -2.56 eV", "Ti at 1.28 1.31 23.01; 3 neighbours; moved by -0.01 +0.04 -0.08; bonds -3.4%; d centre -2.44 eV", "N at 3.00 4.53 22.92; 5 neighbours; moved by +0.00 +0.04 +0.06; bonds -2.1%", "Ti at 4.76 7.70 22.54; 3 neighbours; moved by +0.03 +0.01 -0.08; bonds -3.9%; d centre -2.55 eV", "Ti at 2.17 6.21 22.04; 4 neighbours; moved by +0.02 -0.07 -0.12; bonds -2.5%; d centre -2.90 eV", "Ti at 4.65 4.81 21.66; 5 neighbours; moved by -0.08 -0.05 -0.04; bonds -0.5%; d centre -3.18 eV"]}}}], "terrace's_surface_energy_J_per_m2": {"r²SCAN+rVV10": 4.318, "PBEsol": 3.881, "RPBE": 3.144, "LDA": 4.244}, "terrace's_work_function_eV": {"r²SCAN+rVV10": 4.88, "PBEsol": 4.7, "RPBE": 4.51, "LDA": 4.83}, "crystal's_formation_energy_eV_per_formula_unit": {"r²SCAN+rVV10": -4.09, "PBEsol": -3.89, "RPBE": -3.07, "LDA": -4.36}, "bulk_lattices_ang": {"r²SCAN+rVV10": {"a": 4.235}, "PBEsol": {"a": 4.211}, "RPBE": {"a": 4.28}, "LDA": {"a": 4.181}}, "doubts": ["Some of these results are doubtful; see the notes after them."], "notes_on_the_results": {"doubts": ["Of the first ending: In r²SCAN+rVV10, spin lowers the thinner slab by 36 meV for each period of step, so that method's values, which are without spin, aren't of its lowest state. The other methods weren't tried with spin.", "Of the second ending: In r²SCAN+rVV10, spin lowers the thinner slab by 149 meV for each period of step, so that method's values, which are without spin, aren't of its lowest state. The other methods weren't tried with spin.", "The energy is negative in r²SCAN+rVV10, PBEsol, RPBE and LDA, by which the unreconstructed terrace may be unstable against forming steps."]}, "run_times": ["r²SCAN+rVV10 fit of a bulk lattice, in VASP, 2 runs (2 atoms): 189 to 1,588 s each on 16 vCPUs (AMD EPYC).", "PBEsol fit of a bulk lattice, in VASP, 2 runs (2 atoms): 48 to 453 s each on 16 vCPUs (AMD EPYC).", "RPBE fit of a bulk lattice, in VASP, 2 runs (2 atoms): 60 to 341 s each on 16 vCPUs (AMD EPYC).", "LDA fit of a bulk lattice, in VASP, 2 runs (2 atoms): 68 to 409 s each on 16 vCPUs (AMD EPYC).", "PBEsol relaxation of a slab, in VASP, 4 runs (53 to 75 atoms): 1,415 to 3,281 s each on 32 vCPUs (AMD EPYC, Intel Xeon).", "r²SCAN+rVV10 single point of a slab, in VASP, 6 runs (53 to 75 atoms): 689 to 14,114 s each on 32 vCPUs (AMD EPYC, Intel Xeon).", "PBEsol relaxation of a slab, in VASP, 9 runs (7 to 23 atoms): 96 to 1,592 s each on 16 vCPUs (AMD EPYC).", "r²SCAN+rVV10 single point of a slab, in VASP, 10 runs (7 to 23 atoms): 206 to 3,051 s each on 16 vCPUs (AMD EPYC, Intel Xeon).", "r²SCAN+rVV10 fit of a bond length, in VASP (2 atoms): 509 s on 16 vCPUs (AMD EPYC).", "PBEsol single point of a slab, in VASP, 6 runs (53 to 75 atoms): 2,254 to 7,279 s each on 32 vCPUs (AMD EPYC, Intel Xeon).", "PBEsol single point of a slab, in VASP, 11 runs (7 to 23 atoms): 97 to 1,315 s each on 16 vCPUs (AMD EPYC, Intel Xeon).", "PBEsol fit of a bond length, in VASP (2 atoms): 61 s on 16 vCPUs (AMD EPYC).", "RPBE single point of a slab, in VASP, 2 runs (75 atoms): 6,236 to 6,736 s each on 32 vCPUs (AMD EPYC).", "RPBE single point of a slab, in VASP, 11 runs (7 to 23 atoms): 135 to 1,173 s each on 16 vCPUs (AMD EPYC).", "RPBE fit of a bond length, in VASP (2 atoms): 78 s on 16 vCPUs (AMD EPYC).", "LDA single point of a slab, in VASP, 2 runs (75 atoms): 5,677 to 12,458 s each on 32 vCPUs (AMD EPYC).", "LDA single point of a slab, in VASP, 12 runs (7 to 23 atoms): 108 to 1,731 s each on 16 vCPUs (AMD EPYC, Intel Xeon).", "LDA fit of a bond length, in VASP (2 atoms): 56 s on 16 vCPUs (AMD EPYC)."]}